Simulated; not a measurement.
{"formula": "MnPt2Cu", "space_group": "I4/mmm", "property": "Bader charges", "method": {"name": "r²SCAN, with Bader's analysis of the density", "program": "our DFT code", "known_error": "In our tests on over 100 crystals, our DFT code's and VASP's mean charges of an element differed by 0.01 e in the median, and by about 0.3 e at most, in perchlorates, where our DFT code's match a calculation with all the electrons."}, "notes": ["A Bader charge is not an oxidation state: in a salt it's usually smaller, and in an alloy it also counts how the atoms share the space.", "Our own script averages the atoms' charges, and gives any maximum of the density on a bond between two like atoms of a non-metal or metalloid to those atoms.", "Electrons between the atoms, as in an electride, count as an atom's unless the density has a maximum there.", "The values leave out spin–orbit coupling.", "The remaining notes are on the crystal's structure and ground state.", "A non-collinear magnetic order, of which none was calculated, may be lower.", "r²SCAN can give a metal moments that are too large, or that the real one lacks, and can choose the wrong order."], "structure": {"cell": {"a": 3.929, "c": 7.295}, "sites": [["Mn", "2a", 0, 0, 0], ["Pt", "4d", 0, 0.5, 0.25], ["Cu", "2b", 0, 0, 0.5]], "relaxed_in": "r²SCAN", "starting_structure": "a calculated one from the Alexandria database"}, "values": {"mean_charges_e": {"Mn": 1.05, "Pt": -0.67, "Cu": 0.29}, "mean_basin_volumes_Å3": {"Mn": 9.7, "Pt": 18.0, "Cu": 10.6}}, "ground_state": {"method": "r²SCAN", "program": "our DFT code", "energy_above_hull_meV_per_atom": 0, "magnetic_order": "antiferromagnetic"}, "run_times": {"this_property": ["Our DFT code, r²SCAN single point with Bader charges (8 atoms, 800 k-points, spin-polarised): 32 s on 16 vCPUs (AMD EPYC)."]}}